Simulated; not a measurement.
{"formula": "La3Pt2Si2N3", "space_group": "I4/mmm", "property": "plasma frequency and Fermi velocity", "method": {"name": "r²SCAN", "program": "The DFT code and BoltzTraP2 26.3.1", "known_error": "In our tests on 28 metals, its plasma frequencies missed the measured ones by 13% in the median and were mostly too high, most of all in the magnets Fe and FeSn, at 1.7 and 2.6 times the measured."}, "notes": ["BoltzTraP2 interpolated the bands from 302 irreducible k-points. The sums over the Fermi surface are at 300 K, without spin–orbit coupling. The plasma frequency is Drude's, unscreened. All electrons are taken to have one mean free path λ, which isn't calculated. Correlations that make electrons heavier are left out."], "values": {"plasma_frequency_eV": 3.33, "rms_fermi_velocity_1e5_m_per_s": 4.43, "resistivity_times_mean_free_path_1e-16_ohm_m2": 20.4, "lowest_plasma_frequency_eV": 2.77, "highest_plasma_frequency_eV": 3.58, "resistivity_times_mean_free_path_along_best_axis_1e-16_ohm_m2": 17.9, "resistivity_times_mean_free_path_along_worst_axis_1e-16_ohm_m2": 28.1}, "structure": {"cell": {"a": 3.922, "c": 22.356}, "sites": [["La", "2a", 0, 0, 0], ["La", "4e", 0, 0, 0.3861], ["Pt", "4d", 0, 0.5, 0.25], ["Si", "4e", 0, 0, 0.1867], ["N", "2b", 0, 0, 0.5], ["N", "4e", 0, 0, 0.1096]], "relaxed_in": "r²SCAN", "starting_structure": "a calculated one, made by putting other elements into a structure from the Materials Project or the Crystallography Open Database and relaxing it with the learned potential PET-OMat"}, "ground_state": {"method": "r²SCAN", "program": "dft", "energy_above_hull_meV_per_atom": 42, "magnetic_order": "none"}, "notes_on_the_results": {"notes": ["The plasma frequency is 3.58 eV in the ab plane and 2.77 along c, with a root mean square of 3.33. On their own k-mesh, these sums have 0.37 states per eV and atom at the Fermi level.", "The resistivity times λ is 17.9 × 10⁻¹⁶ Ω m² in the ab plane and 28.1 along c, with a harmonic mean of 20.4."]}, "run_times": {"this_property": ["r²SCAN single point with band energies (10 atoms, 256 k-points, bands at 65 k-points): 22 s on 4 vCPUs (AMD EPYC).", "r²SCAN single point with band energies, 4 runs (10 atoms, 256 k-points): from 11 s (bands at 119 k-points) to 21 s (bands at 320 k-points) on 16 vCPUs (AMD EPYC), summing to 66 s.", "BoltzTraP2, band interpolation and Boltzmann transport, 3 runs (10 atoms, 4 bands): from 2 s (65 irreducible k-points) to 4 s (302 irreducible k-points) on 4 vCPUs (AMD EPYC), summing to 8 s.", "Together these used 20 vCPU-minutes."]}}